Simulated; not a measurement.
{"formula": "Cu17Mg7O24", "space_group": "Pmm2", "property": "Bader charges", "method": {"name": "r²SCAN+U (U = 3 eV on Cu), with Bader's analysis of the density", "program": "our DFT code", "known_error": "In our tests on over 100 crystals, our DFT code's and VASP's mean charges of an element differed by 0.01 e in the median, and by about 0.3 e at most, in perchlorates, where our DFT code's match a calculation with all the electrons."}, "notes": ["Sites are numbered by element in the order of the structure's list, and are given only where an element's atoms differ by 0.05 e or more.", "A Bader charge is not an oxidation state: in a salt it's usually smaller, and in an alloy it also counts how the atoms share the space.", "Our own script averages the atoms' charges, and gives any maximum of the density on a bond between two like atoms of a non-metal or metalloid to those atoms.", "The remaining notes are on the crystal's structure and ground state.", "In our tests on ten oxides and oxychlorides of divalent Cu, the gap in r²SCAN with a U missed measured ones by 0.4 eV on average, and was from 1.0 too narrow to 0.4 too wide.", "r²SCAN+U can choose the wrong magnetic order, or give one to a crystal that really has none."], "structure": {"cell": {"a": 7.983, "b": 9.368, "c": 6.37}, "sites": [["Cu", "1a", 0, 0, 0], ["Cu", "2g", 0, 0.3369, 0.0987], ["Cu", "2g", 0, 0.3368, 0.5932], ["Cu", "2h", 0.5, 0.3361, 0.0983], ["Cu", "2h", 0.5, 0.3364, 0.6009], ["Cu", "4i", 0.248, 0.1642, 0.7726], ["Cu", "4i", 0.2498, 0.1642, 0.2739], ["Mg", "1a", 0, 0, 0.499], ["Mg", "1c", 0.5, 0, 0.5007], ["Mg", "1c", 0.5, 0, 1.0007], ["Mg", "2f", 0.2497, 0.5, 0.8707], ["Mg", "2f", 0.2507, 0.5, 0.3702], ["O", "1b", 0, 0.5, 0.4115], ["O", "1b", 0, 0.5, 0.9143], ["O", "1d", 0.5, 0.5, 0.4162], ["O", "1d", 0.5, 0.5, 0.9153], ["O", "2e", 0.2423, 0, 0.9571], ["O", "2e", 0.2504, 0, 0.4564], ["O", "2g", 0, 0.1566, 0.7377], ["O", "2g", 0, 0.1593, 0.2554], ["O", "2h", 0.5, 0.1529, 0.2434], ["O", "2h", 0.5, 0.1525, 0.7487], ["O", "4i", 0.2509, 0.3462, 0.6259], ["O", "4i", 0.2504, 0.3459, 0.1255]], "relaxed_in": "r²SCAN+U (U = 3 eV on Cu)", "starting_structure": "a calculated one from the Materials Project"}, "values": {"mean_charges_e": {"Cu": 1.14, "Mg": 1.76, "O": -1.32}, "charges_of_unlike_sites_e": {"Cu1": 1.23, "Cu2": 1.14, "Cu3": 1.14, "Cu4": 1.14, "Cu5": 1.14, "Cu6": 1.14, "Cu7": 1.14, "O1": -1.37, "O2": -1.36, "O3": -1.36, "O4": -1.36, "O5": -1.26, "O6": -1.36, "O7": -1.26, "O8": -1.26, "O9": -1.34, "O10": -1.34, "O11": -1.33, "O12": -1.33}, "mean_basin_volumes_Å3": {"Cu": 9.5, "Mg": 4.6, "O": 11.8}}, "ground_state": {"method": "r²SCAN+U", "program": "our DFT code", "energy_above_hull_meV_per_atom": 27, "magnetic_order": "ferrimagnetic"}, "run_times": {"this_property": ["Our DFT code, r²SCAN+U single point with Bader charges (48 atoms, 96 k-points, spin-polarised): 5.9 min on 16 vCPUs (AMD EPYC)."]}}